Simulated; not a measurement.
{"formula": "Zr3AlN", "space_group": "Cmcm", "property": "relaxed structure and formation energy", "method": {"name": "r²SCAN", "program": "dft", "known_error": "On compounds other than oxides and halides in our tests, it missed measured formation enthalpies by 0.06 eV per atom and volumes by 1.6% on average. Its competing phases and elements may have used one too. Put on one zero, their energies agreed within 0.13 meV per atom in nine of ten, but about one magnetic run in fifty ended in another state."}, "notes": ["A learned potential took the relaxation's first steps, and DFT finished it. No distortion of lower symmetry was looked for, except any that an order of spins or orbitals brings, so the crystal may be unstable against one.", "The hull is built from a list of measured and predicted phases of these elements, in the same method. Most of those were relaxed by a learned potential and then loosely by DFT, which in a few left the potential's cell as it was.", "In our tests the cohesive energies of 22 transition metals missed by 0.4 eV per atom on average, and a compound carries its elements' errors in proportion.", "The states at the Fermi level are averaged over about 0.1 eV.", "A label such as Zr1 counts that element's sites, in the structure's order.", "The formation energy is relative to ω-Zr (lower in r²SCAN than its usual form), fcc Al and N₂ molecules."], "structure": {"cell": {"a": 3.37, "b": 11.54, "c": 8.996}, "sites": [["Zr", "4c", 0, 0.0451, 0.25], ["Zr", "8f", 0, 0.3733, 0.0422], ["Al", "4c", 0, 0.7474, 0.25], ["N", "4a", 0, 0, 0]], "relaxed_in": "r²SCAN", "before_relaxation": {"source": "a calculated one from the Materials Project", "space_group": "Cmcm", "cell": {"a": 3.369, "b": 11.552, "c": 8.994}, "sites": [["Zr", "4c", 0, 0.0446, 0.25], ["Zr", "8f", 0, 0.3732, 0.0425], ["Al", "4c", 0, 0.747, 0.25], ["N", "4a", 0, 0, 0]]}}, "values": {"formation_energy_eV_per_atom": -1.095, "energy_above_hull_meV_per_atom": 0, "cohesive_energy_eV_per_atom": 6.19, "band_gap_eV": 0.0, "states_at_fermi_level_per_eV_per_atom": 0.51, "unenhanced_sommerfeld_coefficient_mJ_per_K2_per_mol_of_atoms": 1.2, "density_g_per_cm3": 5.97, "volume_Å3_per_atom": 17.49, "magnetic_order": "none", "dimensions_of_bonding": 3, "is_polar": false, "nearest_neighbours_Å": {"Zr–N": 2.26, "Zr–Al": 2.88}, "neighbours": {"Zr1": "2 N at 2.31 Å (154° apart), 3 Al (2 at 2.88 and 1 at 3.44 Å) and 10 Zr (4 at 3.20, 4 at 3.26 and 2 at 3.37 Å)", "Zr2": "2 N at 2.26 Å (96° apart), 3 Al (2 at 2.91 and 1 at 2.98 Å) and 10 Zr at 3.02 to 3.74 Å", "Al": "9 Zr (8 at 2.88 to 2.98 and 1 at 3.44 Å) and 2 Al at 3.37 Å", "N": "6 Zr (4 at 2.26 and 2 at 2.31 Å) [NZr₆ octahedron, angles 84 to 96°]"}, "lowest_mixture_of_other_formulas": [{"formula": "Zr4Al3", "space_group": "P6/mmm", "share_of_atoms": 0.467, "formation_energy_eV_per_atom": -0.512, "structure_is_from": "the Materials Project"}, {"formula": "Zr2N", "space_group": "P4_2/mnm", "share_of_atoms": 0.4, "formation_energy_eV_per_atom": -1.38, "structure_is_from": "the Materials Project"}, {"formula": "ZrN", "space_group": "P6_3/mmc", "share_of_atoms": 0.133, "formation_energy_eV_per_atom": -1.953, "structure_is_from": "our own calculations"}], "energy_above_that_mixture_meV_per_atom": -44}, "notes_on_the_results": {"notes": ["The ZrN in the mixture lies 16 meV per atom below a measured form, which is in space group Fm-3m (COD 1538058).", "Another structure of this formula, one built by analogy in space group Pm-3m, lies 136 meV per atom above the crystal.", "The relaxed crystal is itself among the listed phases, one from the Materials Project, and the Materials Project or the COD lists a sample in its space group.", "No lower state came from starting with parallel spins."]}, "run_times": {"relaxation_and_ground_state": ["r²SCAN single point, 5 runs (10 atoms): from 7 s (180 k-points, light settings) to 16 s (180 k-points, spin-polarised, light settings) on 4 vCPUs (AMD EPYC), summing to 53 s.", "r²SCAN relaxation (10 atoms, 288 k-points, 5 steps): 11 s on 16 vCPUs (AMD EPYC).", "r²SCAN single point with band energies (10 atoms, 288 k-points, bands at 242 k-points): 15 s on 16 vCPUs (AMD EPYC).", "Together these used 10 vCPU-minutes."]}}